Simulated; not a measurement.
{"material": "amorphous SiO₂/largely crystalline HfO₂ with an oxide layer of 50% Dy and 50% Y", "family": "dipole layers between amorphous silica and largely crystalline hafnia", "design": {"dopant": "Dy", "codopant": "Y", "share": 50}, "added_cations_1e14_per_cm2": {"Dy": 3.63, "Y": 3.63}, "method": "Learned potentials made this structure. NEP89 quenched the two films, and PET-MAD relaxed them, and then, with every mass set to 25 u, melted the middle of the stack at 5000 K, held it at 3200 K for 4.5 ps, cooled it to 1400 K in 9 ps and then to 100 K, and relaxed it. r²SCAN in our DFT code at 500 eV (PAW, Γ point, dipole correction) then relaxed it for up to 12 steps, towards 0.12 eV/Å. Atoms tagged 0 stayed where the potentials put them, and those tagged 2 moved as one body. The undoped stacks' and crystalline oxides' values were calculated beforehand in our DFT code, with the same PAW files. A threshold shift is the vacuum step of a blank, which is the same stack with a layer of HfO₂, less this stack's. The learned potential is poor for open 4f shells, so it melted Y in place of Dy, and only the DFT relaxation tells the two apart. There Dy is trivalent, with its 4f electrons held in the core, so their levels are left out of the gap.", "check_against_measurements": "This method missed its check: for six elements, differences between mean shifts were 0.32 V off, where 0.25 was allowed and predicting no change gives 0.44. That supports a large change's direction, and not its size. The other quantities are unchecked. Measured with Dy alone, in other stacks: about −0.25 V from a 1 nm cap, of which an unknown share reached the interface (Van Elshocht et al., Journal of Vacuum Science and Technology B 27, 209, 2009). Measured with Y alone, in other stacks: −0.14 V for 0.1 nm of its oxide, and −0.22 V for 0.7 nm (Zheng et al., IEEE Transactions on Electron Devices, 2022).", "limits": "There is no silicon channel, gate metal or fixed charge, and the layer was put at the interface by hand. The potentials have no explicit long-range electrostatics. PET-MAD's energies favour large dipoles more than r²SCAN's do, so it probably exaggerates differences between layers. The slab's free faces can set its gap. The melt's height is fixed by an assumed volume for each oxide, which the added thickness mostly repeats.", "note": "This is one small glass. Its step scatters from glass to glass by 0.6 to 1.2 V, depending on the layer, so only the mean of many is a prediction. A state's shares are as our DFT code divides it among the atoms, and another division would give other shares.", "caution": "Some of these results are doubtful; see the notes after them.", "zero_of_the_shifts": "The blank only adds HfO₂ to HfO₂, which should shift nothing, yet its vacuum step lies 0.26 ± 0.05 V from that of the stack with no layer, for an unknown cause. So the zero of these shifts is unsure by about that much, and those from the blank were mostly more negative than the measured ones.", "threshold_shift_of_all_cells_V": {"mean": -0.301, "standard_error": 0.07, "cells": 128, "mean_from_the_stack_with_no_layer": -0.036}, "r2SCAN": {"vacuum_step_hafnia_less_silica_eV": -1.493, "slab_gap_eV": 4.101, "highest_filled_state_shares": {"O": 0.94, "Si": 0.02, "Hf": 0.0, "Y": 0.02, "Dy": 0.01}, "lowest_empty_state_shares": {"O": 0.39, "Si": 0.0, "Hf": 0.61, "Y": 0.0, "Dy": 0.0}, "threshold_shift_V": -0.43, "largest_force_left_eV_per_angstrom": 0.248, "dopants": {"Dy": {"effective_coordination_number": 5.62, "oxygen_bond_angstrom": 2.303, "share_of_its_oxygens_on_Si": 0.35, "share_of_its_oxygens_on_Hf": 0.6}, "Y": {"effective_coordination_number": 5.01, "oxygen_bond_angstrom": 2.254, "share_of_its_oxygens_on_Si": 0.28, "share_of_its_oxygens_on_Hf": 0.61}}, "Si_O_Si_bridges": 43, "oxygens_on_one_Si": 10, "O_O_bonds": 0}, "structure_from_the_learned_potentials": {"cell_angstrom": [10.5, 10.5, 29.0], "elements": "O O O O O Si O Si O O O O Si O Si O Si O Si O O O O Si O Si Si Si O Si O O O Si O Si Si O Si Si O O Si O O Si O Si O O O O O O O Si Si O O O O Si O O O O O O Si O O Si O O O O Hf O Hf Hf Hf Hf O O O O O O O Hf O O O O O O Hf O Hf Hf O O O O O O Hf O O O O Hf O Hf O O O Hf O Hf O O O O Hf O O O O O Hf Hf Hf O O Hf Hf O O Hf O Hf Hf Hf O Y O O O O Dy O Y Y Dy O O O O O Y Dy O Dy", "tags": "11101000101010011001111111101001000111111101001000110011101000000100001011211122222121222121112122121111212211212121222222112212221211111211211211111111111111111111", "positions_angstrom": [[5.243, 0.922, 10.547], [2.33, 7.513, 9.584], [6.871, 8.363, 11.471], [7.817, 4.798, 7.909], [1.529, 3.224, 12.256], [1.522, 1.25, 6.158], [5.402, 3.393, 7.652], [4.64, 0.647, 6.29], [6.781, 7.622, 15.308], [2.52, 8.545, 5.338], [4.497, 4.54, 9.712], [1.077, 5.396, 6.639], [4.939, 10.45, 9.288], [9.558, 6.74, 7.87], [8.636, 4.002, 6.753], [9.524, 0.984, 9.307], [1.3, 4.467, 13.306], [3.071, 0.876, 6.044], [10.462, 2.067, 8.512], [3.213, 5.66, 11.494], [0.516, 5.589, 12.41], [5.527, 5.594, 12.446], [3.666, 0.937, 12.746], [9.463, 5.657, 11.885], [0.766, 0.852, 11.264], [3.341, 7.145, 10.782], [8.297, 8.631, 12.178], [1.106, 8.886, 6.056], [8.778, 1.631, 11.839], [4.436, 5.568, 5.657], [0.708, 10.421, 5.596], [0.618, 2.969, 9.71], [4.964, 9.688, 5.656], [10.241, 6.297, 6.451], [1.336, 2.779, 5.553], [7.483, 9.114, 15.176], [4.624, 4.751, 11.369], [9.275, 9.576, 11.268], [4.195, 1.762, 11.481], [9.604, 0.643, 10.927], [5.103, 5.769, 15.444], [9.35, 5.431, 10.244], [2.011, 4.146, 6.185], [3.068, 8.116, 12.016], [1.316, 8.785, 7.682], [4.153, 4.334, 8.137], [2.966, 2.066, 10.434], [5.995, 3.208, 6.128], [0.04, 7.7, 5.673], [4.352, 5.691, 7.278], [8.988, 7.166, 12.342], [3.591, 2.768, 19.077], [7.597, 3.036, 6.022], [9.241, 5.176, 5.784], [3.354, 9.944, 9.474], [1.469, 2.33, 10.925], [6.336, 7.877, 10.017], [9.753, 3.099, 7.494], [8.59, 4.603, 12.737], [5.626, 4.54, 5.263], [3.855, 8.33, 7.577], [4.02, 8.399, 5.947], [4.667, 7.1, 5.211], [5.421, 1.825, 5.524], [1.115, 1.322, 7.703], [7.4, 6.879, 9.328], [2.792, 3.655, 7.538], [5.012, 0.698, 7.874], [2.661, 8.774, 8.6], [3.067, 4.83, 5.143], [4.728, 3.229, 11.942], [8.626, 5.834, 8.839], [0.4, 0.125, 14.07], [5.577, 0.362, 20.177], [2.198, 2.058, 23.855], [3.847, 8.054, 16.919], [2.267, 7.195, 17.803], [5.66, 5.759, 20.259], [7.448, 8.455, 23.428], [2.197, 5.869, 22.333], [0.448, 8.456, 23.431], [0.448, 3.205, 23.431], [7.448, 6.982, 22.04], [6.689, 5.461, 17.804], [0.447, 9.707, 21.846], [9.303, 0.417, 20.164], [0.449, 1.734, 22.041], [5.699, 7.31, 23.855], [0.448, 4.457, 21.848], [0.313, 10.401, 15.978], [9.196, 9.749, 23.802], [6.035, 9.262, 9.218], [2.221, 8.342, 19.399], [9.161, 5.608, 20.22], [9.197, 2.058, 23.854], [9.635, 8.364, 19.168], [3.949, 8.455, 23.432], [7.447, 1.733, 22.04], [4.073, 4.595, 19.702], [5.697, 5.869, 22.333], [7.522, 7.963, 17.799], [2.218, 0.365, 20.191], [5.983, 3.319, 19.532], [7.394, 0.916, 18.287], [2.198, 7.309, 23.857], [3.706, 5.588, 17.91], [5.697, 0.62, 22.33], [9.198, 7.308, 23.856], [3.313, 8.897, 14.418], [0.478, 5.883, 17.956], [3.946, 4.455, 21.849], [0.508, 9.638, 19.786], [7.447, 9.706, 21.845], [9.443, 7.537, 17.229], [3.946, 9.705, 21.847], [5.37, 8.341, 19.071], [2.195, 9.75, 23.805], [2.197, 0.62, 22.331], [0.448, 6.983, 22.042], [9.198, 0.62, 22.329], [5.698, 2.059, 23.855], [5.697, 4.501, 23.807], [0.442, 0.334, 18.167], [8.857, 3.657, 18.489], [7.448, 3.205, 23.431], [3.948, 1.733, 22.042], [2.194, 5.42, 20.154], [3.947, 6.982, 22.044], [7.446, 4.456, 21.848], [2.195, 4.5, 23.808], [7.35, 4.784, 19.517], [9.198, 5.87, 22.332], [5.76, 7.093, 17.193], [4.847, 2.304, 16.634], [9.098, 6.093, 15.911], [5.488, 1.725, 18.439], [3.98, 9.583, 19.739], [9.197, 4.498, 23.804], [3.946, 0.297, 18.13], [9.274, 1.658, 18.445], [5.698, 9.751, 23.804], [2.129, 1.76, 18.06], [0.353, 4.658, 19.653], [3.948, 3.205, 23.432], [1.85, 3.378, 16.908], [9.144, 2.498, 13.76], [0.587, 2.728, 19.176], [7.981, 9.3, 13.615], [8.089, 3.628, 15.225], [6.354, 10.138, 15.645], [7.408, 9.398, 19.49], [0.311, 3.781, 14.392], [10.008, 4.152, 16.403], [3.747, 4.084, 16.079], [3.974, 6.816, 13.753], [4.869, 7.212, 10.222], [0.852, 8.349, 16.799], [2.16, 0.665, 16.257], [2.589, 5.038, 14.147], [8.96, 9.196, 15.993], [4.163, 10.202, 15.892], [2.16, 9.944, 12.901], [9.757, 1.668, 16.421], [7.337, 5.459, 14.49]]}, "structure_after_r2SCAN": {"cell_angstrom": [10.5, 10.5, 29.0], "elements": "O O O O O Si O Si O O O O Si O Si O Si O Si O O O O Si O Si Si Si O Si O O O Si O Si Si O Si Si O O Si O O Si O Si O O O O O O O Si Si O O O O Si O O O O O O Si O O Si O O O O Hf O Hf Hf Hf Hf O O O O O O O Hf O O O O O O Hf O Hf Hf O O O O O O Hf O O O O Hf O Hf O O O Hf O Hf O O O O Hf O O O O O Hf Hf Hf O O Hf Hf O O Hf O Hf Hf Hf O Y O O O O Dy O Y Y Dy O O O O O Y Dy O Dy", "tags": "11101000101010011001111111101001000111111101001000110011101000000100001011211122222121222121112122121111212211212121222222112212221211111211211211111111111111111111", "positions_angstrom": [[5.229, 0.855, 10.584], [2.303, 7.576, 9.656], [6.766, 8.26, 11.393], [7.817, 4.798, 7.909], [1.615, 3.215, 12.171], [1.522, 1.25, 6.158], [5.402, 3.393, 7.652], [4.64, 0.647, 6.29], [6.384, 7.497, 14.865], [2.52, 8.545, 5.338], [4.446, 4.407, 9.722], [1.077, 5.396, 6.639], [4.935, 10.43, 9.279], [9.558, 6.74, 7.87], [8.636, 4.002, 6.753], [9.455, 1.001, 9.209], [1.105, 4.352, 13.224], [3.071, 0.876, 6.044], [10.462, 2.067, 8.512], [3.101, 5.58, 11.4], [0.381, 5.524, 12.384], [5.415, 5.488, 12.394], [3.631, 0.758, 12.79], [9.354, 5.676, 11.814], [0.608, 0.87, 11.188], [3.368, 7.074, 10.774], [8.2, 8.623, 12.02], [1.106, 8.886, 6.056], [8.586, 1.583, 11.705], [4.436, 5.568, 5.657], [0.708, 10.421, 5.596], [0.631, 2.98, 9.681], [4.964, 9.688, 5.656], [10.241, 6.297, 6.451], [1.336, 2.779, 5.553], [7.192, 8.964, 14.891], [4.496, 4.654, 11.368], [9.135, 9.563, 11.058], [4.137, 1.638, 11.514], [9.458, 0.636, 10.807], [4.951, 5.395, 15.224], [9.388, 5.424, 10.185], [2.011, 4.146, 6.185], [3.248, 8.046, 12.034], [1.316, 8.785, 7.682], [4.153, 4.334, 8.137], [2.889, 1.827, 10.48], [5.995, 3.208, 6.128], [0.04, 7.7, 5.673], [4.352, 5.691, 7.278], [9.019, 7.242, 12.197], [3.411, 2.366, 18.695], [7.597, 3.036, 6.022], [9.241, 5.176, 5.784], [3.346, 9.941, 9.477], [1.42, 2.29, 10.891], [6.274, 7.808, 9.929], [9.753, 3.099, 7.494], [8.37, 4.664, 12.524], [5.626, 4.54, 5.263], [3.855, 8.33, 7.577], [4.02, 8.399, 5.947], [4.667, 7.1, 5.211], [5.421, 1.825, 5.524], [1.115, 1.322, 7.703], [7.391, 6.867, 9.272], [2.792, 3.655, 7.538], [5.012, 0.698, 7.874], [2.661, 8.774, 8.6], [3.067, 4.83, 5.143], [4.572, 3.126, 11.982], [8.626, 5.834, 8.839], [0.129, -0.091, 13.676], [5.328, 0.021, 19.703], [1.952, 1.694, 23.404], [3.466, 7.367, 16.197], [1.967, 6.792, 17.381], [5.442, 5.388, 19.824], [7.202, 8.092, 22.977], [1.95, 5.506, 21.881], [0.201, 8.093, 22.979], [0.202, 2.842, 22.979], [7.202, 6.619, 21.589], [6.657, 5.291, 17.44], [0.201, 9.344, 21.394], [9.038, 0.045, 19.709], [0.202, 1.37, 21.589], [5.452, 6.947, 23.403], [0.202, 4.093, 21.396], [0.266, 10.01, 15.567], [8.949, 9.386, 23.35], [5.996, 9.219, 9.167], [1.97, 8.036, 18.903], [8.964, 5.234, 19.787], [8.95, 1.694, 23.402], [9.327, 8.014, 18.787], [3.702, 8.092, 22.98], [7.2, 1.369, 21.588], [3.868, 4.209, 19.304], [5.45, 5.505, 21.881], [7.204, 7.824, 17.32], [1.96, 0.036, 19.727], [5.771, 2.998, 18.974], [7.163, 0.59, 17.859], [1.951, 6.945, 23.405], [3.542, 5.253, 17.605], [5.45, 0.256, 21.878], [8.951, 6.945, 23.404], [2.653, 9.003, 14.309], [0.178, 5.621, 17.551], [3.699, 4.092, 21.398], [0.24, 9.262, 19.342], [7.201, 9.343, 21.393], [9.133, 7.295, 16.832], [3.699, 9.342, 21.396], [4.965, 7.971, 18.544], [1.949, 9.387, 23.353], [1.95, 0.257, 21.879], [0.201, 6.62, 21.59], [8.951, 0.257, 21.878], [5.451, 1.696, 23.404], [5.45, 4.137, 23.355], [0.21, -0.046, 17.727], [8.672, 3.307, 18.061], [7.201, 2.841, 22.979], [3.701, 1.37, 21.59], [1.948, 5.054, 19.709], [3.701, 6.618, 21.593], [7.199, 4.093, 21.396], [1.948, 4.136, 23.356], [7.16, 4.44, 19.096], [8.951, 5.506, 21.88], [5.489, 6.79, 16.833], [4.605, 2.043, 16.154], [8.772, 5.893, 15.502], [5.259, 1.371, 17.957], [3.692, 9.303, 19.245], [8.95, 4.135, 23.352], [3.71, -0.032, 17.6], [9.054, 1.301, 17.969], [5.452, 9.387, 23.352], [1.841, 1.473, 17.765], [0.137, 4.254, 19.199], [3.701, 2.841, 22.98], [1.533, 3.253, 16.846], [8.988, 1.935, 13.77], [0.282, 2.272, 18.926], [7.79, 9.365, 13.397], [7.861, 3.32, 14.917], [6.071, 10.023, 15.326], [7.159, 9.142, 19.064], [0.095, 3.491, 14.146], [9.664, 3.995, 16.05], [3.465, 3.867, 15.813], [3.707, 6.88, 13.97], [4.831, 7.094, 10.08], [0.586, 8.02, 16.387], [1.881, 0.674, 15.872], [2.308, 4.99, 14.142], [8.71, 8.971, 15.659], [3.948, 10.54, 15.173], [1.938, 9.802, 12.504], [9.533, 1.278, 15.979], [7.011, 5.174, 14.152]]}, "notes_on_the_results": {"known_limit": "Where our DFT code holds a lanthanide's 4f shell in the core, it uses pslibrary's PAW files with an added f projector. That projector was set by agreement with VASP, so a repeat in VASP isn't wholly independent. "}, "run_times": ["melt and quench of 2 cells with the learned potential PET-MAD, 64 runs (164 atoms): 2,441 to 5,552 s each on 4 vCPUs (AMD EPYC, Intel Xeon).", "r²SCAN relaxation in our DFT code, 128 runs (164 atoms): 108 to 2,228 s each on 16 vCPUs (AMD EPYC, Intel Xeon).", "HSE06 single point in our DFT code, 4 runs (164 atoms): 458 to 1,429 s each on 16 vCPUs (AMD EPYC, Intel Xeon)."]}